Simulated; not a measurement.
{"material": "amorphous SiO₂/largely crystalline HfO₂ with an oxide layer of 50% Lu and 50% Sr", "family": "dipole layers between amorphous silica and largely crystalline hafnia", "design": {"dopant": "Sr", "codopant": "Lu", "share": 50}, "added_cations_1e14_per_cm2": {"Lu": 3.63, "Sr": 3.63}, "method": "Learned potentials made this structure. NEP89 quenched the two films, and PET-MAD relaxed them, and then, with every mass set to 25 u, melted the middle of the stack at 5000 K, held it at 3200 K for 4.5 ps, cooled it to 1400 K in 9 ps and then to 100 K, and relaxed it. r²SCAN at 500 eV (PAW, Γ point, dipole correction) then relaxed it for up to 12 steps, towards 0.12 eV/Å. Atoms tagged 0 stayed where the potentials put them, and those tagged 2 moved as one body. The undoped stacks' and crystalline oxides' values were calculated beforehand in the DFT code, with the same PAW files. A threshold shift is the vacuum step of a blank, which is the same stack with a layer of HfO₂, less this stack's.", "check_against_measurements": "This method missed its check: for six elements, differences between mean shifts were 0.32 V off, where 0.25 was allowed and predicting no change gives 0.44. That supports a large change's direction, and not its size. The other quantities are unchecked. No measured shift was compared for Lu. Measured with Sr alone, in other stacks: the most negative of five caps of unknown dose (Kirsch et al., Applied Physics Letters, 2008), whose shifts were 0.25 to 0.6 V in size (Sivasubramani et al., VLSI Symposium 2007).", "limits": "There is no silicon channel, gate metal or fixed charge, and the layer was put at the interface by hand. The potentials have no explicit long-range electrostatics. PET-MAD's energies favour large dipoles more than r²SCAN's do, so it probably exaggerates differences between layers. The slab's free faces can set its gap. The melt's height is fixed by an assumed volume for each oxide, which the added thickness mostly repeats.", "note": "This is one small glass. Its step scatters from glass to glass by 0.6 to 1.2 V, depending on the layer, so only the mean of many is a prediction. A state's shares are as the DFT code divides it among the atoms, and another division would give other shares.", "zero_of_the_shifts": "The blank only adds HfO₂ to HfO₂, which should shift nothing, yet its vacuum step lies 0.26 ± 0.05 V from that of the stack with no layer, for an unknown cause. So the zero of these shifts is unsure by about that much, and those from the blank were mostly more negative than the measured ones.", "threshold_shift_of_all_cells_V": {"mean": -0.801, "standard_error": 0.08, "cells": 128, "mean_from_the_stack_with_no_layer": -0.537}, "r2SCAN": {"vacuum_step_hafnia_less_silica_eV": -1.197, "slab_gap_eV": 3.727, "highest_filled_state_shares": {"Si": 0.01, "O": 0.94, "Hf": 0.01, "Sr": 0.01, "Lu": 0.03}, "lowest_empty_state_shares": {"Si": 0.0, "O": 0.41, "Hf": 0.58, "Sr": 0.01, "Lu": 0.0}, "threshold_shift_V": -0.176, "largest_force_left_eV_per_angstrom": 0.095, "dopants": {"Lu": {"effective_coordination_number": 5.46, "oxygen_bond_angstrom": 2.217, "share_of_its_oxygens_on_Si": 0.48, "share_of_its_oxygens_on_Hf": 0.62}, "Sr": {"effective_coordination_number": 4.79, "oxygen_bond_angstrom": 2.525, "share_of_its_oxygens_on_Si": 0.83, "share_of_its_oxygens_on_Hf": 0.33}}, "Si_O_Si_bridges": 40, "oxygens_on_one_Si": 16, "O_O_bonds": 0}, "structure_from_the_learned_potentials": {"cell_angstrom": [10.5, 10.5, 29.0], "elements": "Si Si Si O Si O Si O O O O Si Si Si Si O O Si O Si Si O O Si O Si O O Si O O Si O Si O Si Si O Si Si Si O O O O O O O O Si O O O O Si O O O O O O O O O O O O O O O O O O Hf Hf O O O O O O O O O Hf O O O O O O O O Hf O O O Hf O Hf O O Hf O Hf Hf Hf O O O Hf O O Hf Hf O O Hf O O Hf Hf O O O Hf Hf O O Hf Hf O Hf O O O O Hf Hf O O Hf O O Sr O O Sr O O O Sr O O Lu O Lu Lu O Lu Sr O", "tags": "101111000111011101011101101001101000010001110000010101001001000001010111211112112111222122212111221211221122222222112222112121111211212112121221111111111111111111", "positions_angstrom": [[3.483, 5.309, 11.119], [4.583, 10.281, 6.125], [5.38, 7.503, 11.091], [10.473, 0.098, 12.062], [7.076, 1.315, 12.25], [8.268, 3.887, 10.076], [7.96, 3.932, 8.511], [3.571, 0.845, 5.367], [2.392, 4.998, 7.629], [4.129, 1.201, 15.949], [5.852, 6.995, 9.614], [8.093, 6.665, 11.813], [2.43, 1.911, 5.884], [3.413, 2.697, 15.805], [4.524, 2.349, 10.511], [3.33, 1.145, 10.164], [4.439, 0.126, 7.728], [1.385, 8.918, 14.698], [9.932, 1.533, 7.383], [8.629, 3.973, 11.65], [9.425, 10.402, 10.911], [4.38, 8.69, 11.248], [4.771, 2.489, 8.906], [0.857, 3.886, 15.601], [4.802, 6.078, 11.746], [3.667, 1.329, 8.53], [3.13, 6.046, 9.723], [2.744, 3.464, 5.456], [8.448, 7.494, 6.682], [5.715, 1.741, 11.406], [4.405, 3.432, 14.747], [3.612, 7.319, 6.412], [3.914, 3.724, 11.046], [7.721, 10.218, 5.943], [0.664, 5.128, 5.763], [2.115, 6.365, 8.461], [6.062, 6.389, 8.15], [8.087, 2.59, 12.296], [2.249, 4.91, 6.004], [8.604, 1.15, 8.237], [9.87, 1.815, 5.78], [10.391, 9.334, 15.195], [9.834, 8.951, 10.227], [8.789, 6.637, 10.343], [9.361, 3.34, 5.442], [0.924, 1.578, 5.315], [7.606, 2.42, 8.052], [9.434, 7.773, 7.96], [8.337, 8.736, 5.641], [9.846, 7.523, 9.474], [4.711, 6.505, 7.29], [10.061, 4.502, 12.052], [7.852, 10.403, 7.556], [7.869, 0.02, 11.555], [9.651, 4.77, 6.186], [9.295, 4.494, 7.758], [0.762, 6.732, 9.318], [6.132, 10.405, 5.598], [3.072, 6.178, 5.356], [7.591, 5.16, 12.282], [4.128, 8.732, 5.826], [7.008, 7.414, 7.376], [8.808, 6.131, 5.851], [6.715, 4.896, 8.14], [2.352, 7.602, 7.422], [3.467, 10.184, 18.157], [8.712, 0.802, 5.2], [1.894, 2.284, 19.435], [2.51, 1.845, 7.511], [9.228, 0.949, 9.691], [6.83, 7.684, 11.908], [2.463, 10.137, 14.473], [8.611, 1.602, 23.727], [0.879, 7.033, 19.754], [6.026, 7.663, 16.607], [1.419, 7.976, 13.385], [9.604, 1.904, 20.05], [8.581, 3.352, 21.772], [3.52, 3.497, 17.21], [7.496, 5.082, 20.004], [0.927, 8.588, 23.8], [9.707, 8.33, 20.158], [4.608, 5.117, 20.163], [2.306, 5.799, 19.02], [4.736, 5.09, 22.256], [8.615, 8.594, 23.736], [8.578, 10.341, 21.78], [6.113, 6.759, 18.581], [5.856, 3.343, 21.96], [3.366, 1.594, 23.738], [8.584, 6.852, 21.771], [4.569, 1.328, 20.068], [0.611, 6.846, 21.971], [7.196, 4.986, 17.944], [6.136, 3.366, 18.453], [4.032, 6.924, 17.33], [3.367, 8.585, 23.727], [7.325, 6.843, 23.353], [2.223, 8.43, 19.962], [9.991, 5.098, 22.258], [0.733, 4.184, 17.226], [2.17, 8.282, 16.005], [7.32, 3.348, 23.353], [3.332, 6.823, 21.778], [4.069, 6.86, 19.379], [9.021, 10.298, 19.408], [9.991, 8.593, 22.269], [3.326, 10.347, 21.782], [3.327, 3.334, 21.773], [3.365, 5.081, 23.733], [9.992, 1.595, 22.265], [0.924, 1.596, 23.795], [0.922, 5.096, 23.79], [7.323, 10.345, 23.361], [3.728, 9.715, 16.128], [10.247, 6.609, 15.464], [0.604, 3.345, 21.974], [2.076, 10.341, 23.37], [6.176, 8.591, 23.784], [0.605, 10.343, 21.986], [7.697, 2.936, 19.87], [2.308, 0.028, 19.705], [6.17, 5.094, 23.782], [6.729, 5.378, 16.004], [8.612, 5.102, 23.723], [7.839, 7.139, 19.835], [5.614, 10.215, 19.203], [7.792, 7.812, 15.576], [7.237, 1.03, 19.37], [2.075, 6.837, 23.363], [9.569, 8.136, 16.693], [8.548, 6.682, 18.01], [4.735, 1.595, 22.262], [8.804, 9.771, 17.556], [6.173, 1.6, 23.785], [0.513, 10.431, 19.078], [4.844, 8.259, 15.164], [4.743, 8.589, 22.26], [0.288, 3.431, 19.061], [5.85, 10.344, 21.976], [8.756, 3.568, 18.258], [2.075, 3.341, 23.361], [5.857, 6.84, 21.962], [10.416, 5.106, 20.136], [8.431, 9.438, 13.754], [2.426, 5.435, 12.291], [1.857, 5.112, 15.033], [6.322, 2.237, 15.636], [7.26, 9.033, 19.711], [1.807, 2.57, 15.396], [9.102, 7.066, 13.014], [2.418, 9.882, 11.962], [9.922, 4.037, 14.876], [6.81, 0.869, 13.758], [1.967, 6.278, 16.884], [0.532, 7.474, 17.9], [0.665, 5.926, 13.283], [3.897, 3.269, 19.256], [4.777, 8.64, 20.163], [8.52, 5.745, 14.76], [4.151, 5.71, 14.161], [5.743, 9.54, 17.266]]}, "structure_after_r2SCAN": {"cell_angstrom": [10.5, 10.5, 29.0], "elements": "Si Si Si O Si O Si O O O O Si Si Si Si O O Si O Si Si O O Si O Si O O Si O O Si O Si O Si Si O Si Si Si O O O O O O O O Si O O O O Si O O O O O O O O O O O O O O O O O O Hf Hf O O O O O O O O O Hf O O O O O O O O Hf O O O Hf O Hf O O Hf O Hf Hf Hf O O O Hf O O Hf Hf O O Hf O O Hf Hf O O O Hf Hf O O Hf Hf O Hf O O O O Hf Hf O O Hf O O Sr O O Sr O O O Sr O O Lu O Lu Lu O Lu Sr O", "tags": "101111000111011101011101101001101000010001110000010101001001000001010111211112112111222122212111221211221122222222112222112121111211212112121221111111111111111111", "positions_angstrom": [[3.454, 5.296, 11.123], [4.583, 10.281, 6.125], [5.349, 7.475, 11.1], [10.388, 0.061, 12.094], [7.013, 1.22, 12.226], [8.254, 3.843, 10.069], [7.96, 3.932, 8.511], [3.571, 0.845, 5.367], [2.392, 4.998, 7.629], [3.94, 0.9, 15.959], [5.832, 6.959, 9.625], [8.047, 6.574, 11.783], [2.43, 1.911, 5.884], [3.213, 2.386, 15.767], [4.497, 2.334, 10.509], [3.3, 1.146, 10.148], [4.439, 0.126, 7.728], [1.213, 8.746, 14.656], [9.932, 1.533, 7.383], [8.574, 3.869, 11.645], [9.38, 10.367, 10.908], [4.366, 8.678, 11.242], [4.771, 2.489, 8.906], [0.666, 3.62, 15.544], [4.752, 6.072, 11.776], [3.667, 1.329, 8.53], [3.119, 6.047, 9.73], [2.744, 3.464, 5.456], [8.448, 7.494, 6.682], [5.663, 1.688, 11.401], [4.23, 3.102, 14.72], [3.612, 7.319, 6.412], [3.926, 3.722, 11.048], [7.721, 10.218, 5.943], [0.664, 5.128, 5.763], [2.115, 6.365, 8.461], [6.062, 6.389, 8.15], [8.024, 2.491, 12.275], [2.249, 4.91, 6.004], [8.604, 1.15, 8.237], [9.87, 1.815, 5.78], [10.235, 9.155, 15.212], [9.819, 8.921, 10.234], [8.768, 6.592, 10.323], [9.361, 3.34, 5.442], [0.924, 1.578, 5.315], [7.606, 2.42, 8.052], [9.434, 7.773, 7.96], [8.337, 8.736, 5.641], [9.831, 7.499, 9.476], [4.711, 6.505, 7.29], [10.005, 4.387, 12.05], [7.852, 10.403, 7.556], [7.805, -0.052, 11.497], [9.651, 4.77, 6.186], [9.295, 4.494, 7.758], [0.754, 6.72, 9.31], [6.132, 10.405, 5.598], [3.072, 6.178, 5.356], [7.526, 5.065, 12.239], [4.128, 8.732, 5.826], [7.008, 7.414, 7.376], [8.808, 6.131, 5.851], [6.715, 4.896, 8.14], [2.352, 7.602, 7.422], [3.227, 9.851, 18.125], [8.712, 0.802, 5.2], [1.663, 1.993, 19.378], [2.51, 1.845, 7.511], [9.218, 0.925, 9.692], [6.811, 7.624, 11.9], [2.324, 9.934, 14.477], [8.356, 1.285, 23.695], [0.665, 6.725, 19.729], [5.884, 7.387, 16.562], [1.224, 7.876, 13.3], [9.371, 1.612, 20.005], [8.325, 3.035, 21.74], [3.31, 3.186, 17.171], [7.278, 4.777, 19.931], [0.671, 8.271, 23.768], [9.471, 8.017, 20.13], [4.375, 4.813, 20.129], [2.089, 5.52, 18.958], [4.48, 4.773, 22.225], [8.359, 8.277, 23.704], [8.323, 10.024, 21.748], [5.894, 6.449, 18.529], [5.6, 3.026, 21.928], [3.11, 1.277, 23.707], [8.328, 6.535, 21.739], [4.316, 1.013, 20.036], [0.355, 6.529, 21.939], [6.972, 4.691, 17.883], [5.92, 3.067, 18.382], [3.81, 6.701, 17.281], [3.111, 8.268, 23.695], [7.069, 6.526, 23.321], [1.994, 8.123, 19.955], [9.735, 4.781, 22.226], [0.541, 3.907, 17.171], [1.981, 8.012, 15.918], [7.064, 3.03, 23.321], [3.076, 6.506, 21.747], [3.851, 6.559, 19.322], [8.801, 10.004, 19.394], [9.736, 8.276, 22.238], [3.07, 10.03, 21.75], [3.071, 3.017, 21.741], [3.109, 4.764, 23.701], [9.736, 1.278, 22.233], [0.669, 1.279, 23.763], [0.666, 4.779, 23.759], [7.067, 10.028, 23.329], [3.556, 9.396, 16.126], [10.119, 6.397, 15.432], [0.348, 3.028, 21.942], [1.82, 10.024, 23.338], [5.92, 8.274, 23.752], [0.349, 10.026, 21.955], [7.484, 2.638, 19.813], [2.085, -0.292, 19.674], [5.914, 4.777, 23.75], [6.518, 5.187, 15.944], [8.356, 4.785, 23.692], [7.627, 6.838, 19.783], [5.399, 9.905, 19.191], [7.644, 7.597, 15.518], [6.995, 0.732, 19.352], [1.819, 6.52, 23.332], [9.392, 7.915, 16.659], [8.317, 6.419, 17.94], [4.479, 1.278, 22.231], [8.568, 9.505, 17.547], [5.917, 1.283, 23.754], [0.287, 10.129, 19.061], [4.702, 7.955, 15.122], [4.487, 8.272, 22.228], [0.066, 3.132, 18.991], [5.595, 10.027, 21.944], [8.534, 3.268, 18.196], [1.82, 3.024, 23.33], [5.601, 6.523, 21.93], [10.194, 4.784, 20.094], [8.34, 9.291, 13.691], [2.372, 5.368, 12.275], [1.691, 4.84, 14.986], [6.129, 1.916, 15.679], [7.028, 8.724, 19.694], [1.609, 2.297, 15.331], [9.033, 6.926, 13.008], [2.344, 9.801, 11.972], [9.718, 3.809, 14.854], [6.734, 0.731, 13.718], [1.734, 6.038, 16.832], [0.314, 7.223, 17.886], [0.583, 5.799, 13.269], [3.675, 2.966, 19.221], [4.541, 8.33, 20.131], [8.36, 5.553, 14.712], [4.078, 5.408, 14.204], [5.544, 9.259, 17.251]]}, "run_times": ["melt and quench of 2 cells with the learned potential PET-MAD, 64 runs (162 atoms): 1,963 to 6,374 s each on 4 vCPUs (AMD EPYC, Intel Xeon).", "r²SCAN relaxation, 128 runs (162 atoms): 132 to 959 s each on 16 vCPUs (AMD EPYC, Intel Xeon).", "HSE06 single point, 4 runs (162 atoms): 443 to 1,154 s each on 16 vCPUs (AMD EPYC, Intel Xeon)."]}